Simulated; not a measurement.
{"formula": "PbLaFe2O6", "space_group": "Imm2", "property": "electric field gradients and quadrupole couplings", "method": {"name": "r²SCAN+U (U = 2.5 eV on Fe)", "program": "dft", "known_error": "In our tests on 74 crystals, none a known magnet or with a U, 83 quadrupole couplings lay typically 10% from the measured ones, but small ones can be far off, and in four salts with nearly degenerate d orbitals Fe's Mössbauer splittings were mostly 1.6 to 3 times too large."}, "notes": ["The gradients are for atoms at rest. Vzz is the tensor's principal value of largest size. A coupling is the size of eQVzz/h, for the isotope's tabulated quadrupole moment Q (Stone, IAEA, INDC(NDS)-0833, 2021). A site's number counts its element's sites in the structure's order.", "Spin–orbit coupling is left out, which can move the gradients at and beside Pb. In our tests it moved some heavy elements' by next to nothing, and Bi's in Bi₂Se₃ by over half.", "We haven't compared a gradient at Pb with measurement, so the known error doesn't cover it.", "The gradients are those of the magnetic state, whose order, uneven filling of the orbitals or slight distortion can give a site a gradient or an asymmetry that the structure's symmetry forbids. Where it makes a site's atoms differ, the largest is given. An NQR line leaves out the hyperfine field of that order, which would split it.", "The remaining notes are on the crystal's structure and ground state.", "r²SCAN+U can choose the wrong magnetic order, or give one to a crystal that really has none."], "caution": "Some of these results are doubtful; see the notes after them.", "structure": {"cell": {"a": 5.519, "b": 7.779, "c": 5.566}, "sites": [["Pb", "2a", 0, 0, 0], ["La", "2b", 0, 0.5, 0.0095], ["Fe", "4d", 0, 0.2501, 0.5047], ["O", "2a", 0, 0, 0.4587], ["O", "2b", 0, 0.5, 0.5694], ["O", "8e", 0.2452, 0.2802, 0.25]], "relaxed_in": "r²SCAN+U (U = 2.5 eV on Fe)", "starting_structure": "a calculated one from the Alexandria database"}, "values": {"sites": {"Pb": {"Vzz_1e21_V_per_m2": -5.92, "asymmetry": 0.24}, "La": {"Vzz_1e21_V_per_m2": -6.03, "asymmetry": 0.62, "Vzz_axis": "along c (towards a neighbouring O)", "isotope": "139La", "quadrupole_coupling_size_MHz": 30.0, "highest_NQR_line_MHz": 6.17}, "Fe": {"Vzz_1e21_V_per_m2": null}, "O1": {"Vzz_1e21_V_per_m2": 7.74, "asymmetry": 0.19, "isotope": "17O", "quadrupole_coupling_size_MHz": 4.79, "highest_NQR_line_MHz": 1.43}, "O2": {"Vzz_1e21_V_per_m2": 7.01, "asymmetry": 0.03, "isotope": "17O", "quadrupole_coupling_size_MHz": 4.34, "highest_NQR_line_MHz": 1.3}, "O3": {"Vzz_1e21_V_per_m2": 7.23, "asymmetry": 0.07, "isotope": "17O", "quadrupole_coupling_size_MHz": 4.47, "highest_NQR_line_MHz": 1.34}}}, "ground_state": {"method": "r²SCAN+U", "program": "dft", "energy_above_hull_meV_per_atom": 83, "magnetic_order": "ferromagnetic", "kind_of_order_is_decided_in_this_method": false}, "notes_on_the_results": {"notes": ["In 10²¹ V/m², Vzz comes out as +0.46 (asymmetry 0.50) at Fe. That isn't given as a value, since it changes much with the k-points.", "At Pb, O1, O2 and O3, a coarser mesh of k-points may change the gradient by up to a quarter, or by 0.04 × 10²¹ V/m² where it is small.", "The remaining notes are on the crystal's structure and ground state.", "The crystal's relaxation moved far from the starting structure.", "The crystal's relaxation began in space group Pmn2_1 with 20 atoms in the primitive cell, and ended within 0.03 Å of the higher symmetry of space group Imm2.", "The magnetic order is undecided, since the lowest states are too close to rank with confidence.", "The electrons with a U may settle in several states, and this is the lowest that a search found in this cell.", "The crystal comes out as a metal with its U, which suits insulators: a U favours moments, and an order of charges or orbitals that would open a gap can be missed."]}, "run_times": {"this_property": ["r²SCAN+U single point with electric field gradients, 2 runs (20 atoms, spin-polarised): 2.2 min (392 k-points) and 3.6 min (768 k-points) on 16 vCPUs (Intel Xeon)."]}}